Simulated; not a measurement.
{"property": "binding energies and charge levels of a defect pair", "host": "rutile GeO₂", "formula": "GeO2", "space_group": "P4_2/mnm", "defect": "Al on a site of Ge next to Sb on a site of Ge", "symbol": "Al_Ge–Sb_Ge", "method": "The defects' values and the gaps are calculated by DFT, and not measured. The main ones are the hybrid HSE06's, with PBE0's and r²SCAN's beside them where those were obtained. The program is the DFT code, a plane-wave PAW code, at 420 eV, with one mean-value k-point in each supercell. In every functional the cell is held at r²SCAN's lattice, and the host's sites and the distances between them are r²SCAN's. At each charge r²SCAN relaxed many starts in the small cell (sites, bonds made or broken, spins and random moves), and the best of those in the main cell. HSE06 then relaxed the best few at the charges that might be stable, with further starts where a carrier might settle on one atom. PBE0, whose gap is wider, relaxed HSE06's lowest states again. Charged cells have Kumagai and Oba's correction (Phys. Rev. B 89, 195205), by our own code, with the static permittivity. Band edges are the perfect crystal's in the same functional, a hybrid's from a coarse mesh plus r²SCAN's change to a fine one, and they aren't shifted to the measured gap. As a check of the size, r²SCAN's lowest structures were relaxed again in the large cell. There is no spin–orbit coupling, dispersion term or vibrational energy. Each run's spin is collinear and fixed. Open shells with no net spin were tried only on dangling bonds in a covalent crystal, or where some moments had turned over by themselves. Holes on separate anions were mostly tried only with parallel spins, so their net spin is undecided.", "known_error": "Against 60 measured levels of pairs, most of them in Si and none a deep one in an oxide, this method's HSE06 missed by 0.09 eV on average and by at most 0.42, so close levels or spins may be in the wrong order, and 14 of the 60 came out metastable or at or beyond a band's edge. Against 18 measured binding energies HSE06 missed by 0.21 eV on average and by at most 0.74, nearly always binding too strongly. Other functionals' values weren't checked against measurements. Levels in wide-gap oxides and nitrides are probably less sure, since they move with the share of exact exchange. The large cell moved about 95% of r²SCAN's levels and bindings by 0.09 eV or less, though it tends to move a layered host's further. Searching 61 defects again, with three times the random moves, found a lower state in HSE06 for 5 of them, by 0.2 to 0.5 eV, and at 7 of 183 stable charges.", "definitions": "The two parts are nearest neighbours of their kinds of site, and an interstitial lies beside its partner or on an atom beside it. A binding energy is the separate parts' energy less the pair's, so it's positive where they attract. At a fixed charge the parts share it in the cheapest way that their counted states allow, which may leave a hole (h⁺) or an electron (e⁻) to the crystal. At a given Fermi level each has its own stable charge, and electrons come and go at that level. A neutral defect is the lowest of its neutral state and its charged ones with their carriers given to the crystal, at the band's edge or self-trapped. Each charge has the lowest sites, shape and spin that were found for it, so a level may join states on unlike sites. Levels are thermodynamic. Stable charges, structures and unlabelled values are HSE06's. A level at or just beyond an edge is of a localised state, and may lie inside the real gap, above all where HSE06's is too narrow. Another functional's values are for the same charges, from its own valence band, and may lie outside its own gap. They're left out where no such state was obtained in it, or its lowest isn't counted. A state isn't counted if a carrier has over 30% of its weight spread on the far half of the atoms, so shallow, hydrogen-like levels are missing, and such a donor or acceptor shows as charged across the gap. Nor is one in which the host breaks down at an extreme charge, by joining its anions with more holes than the parts bring or by further atoms leaving their sites, though most that have a milder charge's shape do count, as do most pairs with v_O at +2. Such states weren't searched in full. A state's energy is its cell's less the perfect cell's, with its electrons exchanged at the valence band's top and no reservoir for its atoms. Its nearest atoms are in Å from its middle. An atom's moment is the spin in its share of the cell, which can be a neighbour's dangling bond's. A small v is a vacancy.", "notes_with_values_in_HSE06_unless_they_name_another_method": [], "band_gap_eV": {"HSE06": 3.74, "PBE0": 4.47, "r2SCAN": 2.52}, "binding_energies": {"at_fixed_charge": [{"reaction": "Al_Ge(-1) + Sb_Ge(+1) → Al_Ge–Sb_Ge(0)", "binding_eV": {"HSE06": 0.47, "PBE0": 0.47, "r2SCAN": 0.47, "r2SCAN_in_the_large_cell": 0.45}}], "by_fermi_level_in_HSE06": [{"fermi_level": "the valence band's top", "reaction": "Al_Ge(0) + Sb_Ge(+1) + e⁻ → Al_Ge–Sb_Ge(0)", "binding_eV": {"HSE06": 0.23}}, {"fermi_level": "mid-gap", "reaction": "Al_Ge(-1) + Sb_Ge(+1) → Al_Ge–Sb_Ge(0)", "binding_eV": {"HSE06": 0.47}}, {"fermi_level": "the conduction band's bottom", "reaction": "Al_Ge(-1) + Sb_Ge(+1) → Al_Ge–Sb_Ge(0)", "binding_eV": {"HSE06": 0.47}}], "between_neutral_defects_in_HSE06": {"binding_eV": {"HSE06": 3.97}, "with_their_carriers_in_the_crystal": ["Sb_Ge(+1)"]}, "further_apart_in_r2SCAN": {"charge": 0, "about": "Some pairings beyond nearest neighbours, on the nearest pair's kinds of site, each relaxed once at its spin, with no search. A negative energy means that it's bound more strongly.", "pairings": [{"sites_apart_Å": 4.41, "energy_above_the_nearest_pair_eV": {"r2SCAN": 0.22}}]}}, "stable_charges_in_HSE06": [0], "charge_transition_levels": [], "parts_alone": {"Al_Ge": {"stable_charges_in_HSE06": [0, -1], "charge_transition_levels": [{"transition": "(0/-1)", "above_valence_band_eV": {"HSE06": 0.24, "PBE0": 0.63}, "below_conduction_band_in_HSE06_eV": 3.5}]}, "Sb_Ge": {"stable_charges_in_HSE06": [1], "charge_transition_levels": []}}, "states": [{"method": "HSE06", "charge": 2, "stable_for_fermi_levels_eV": null, "net_spin_μB": 2, "structure": "One Al lies on a 6-fold site of Ge, with 6 O at 1.81 to 2.02 Å. One Sb lies on a 6-fold site of Ge, with 6 O at 1.94 to 1.97 Å. Those two atoms are 2.88 Å apart. Its largest moments, in μB, are 0.83 on O and 0.81 on O.", "energy_eV": {"HSE06": 1563.264}, "of_which_Kumagai_Oba_correction_eV": 0.569}, {"method": "HSE06", "charge": 1, "stable_for_fermi_levels_eV": null, "net_spin_μB": 1, "structure": "One Al lies on a 6-fold site of Ge, with 6 O at 1.84 to 1.94 Å. One Sb lies on a 6-fold site of Ge, with 6 O at 1.93 to 1.96 Å. Those two atoms are 2.88 Å apart. Its largest moments, in μB, are 0.79 on O.", "energy_eV": {"HSE06": 1562.815}, "of_which_Kumagai_Oba_correction_eV": 0.156}, {"method": "HSE06", "charge": 0, "stable_for_fermi_levels_eV": [0.0, 3.74], "net_spin_μB": 0, "structure": "One Al lies on a 6-fold site of Ge, with 6 O at 1.85 to 1.93 Å. One Sb lies on a 6-fold site of Ge, with 6 O at 1.93 to 1.96 Å. Those two atoms are 2.91 Å apart.", "energy_eV": {"HSE06": 1562.759}, "of_which_Kumagai_Oba_correction_eV": 0, "nearest_atoms": ["Al 0.00 0.00 -1.46", "Sb 0.00 0.00 1.46", "O -0.86 0.86 -2.85", "O 0.86 -0.86 -2.85", "O -0.88 0.88 -0.02", "O 0.88 -0.88 -0.02", "O -1.37 -1.37 -1.39", "O 1.37 1.37 -1.39", "O -0.87 0.87 2.98", "O 0.87 -0.87 2.98", "O 1.39 1.39 1.48", "O -1.39 -1.39 1.48"], "next_state_found": {"method": "HSE06", "higher_by_eV": {"HSE06": 0.07}, "net_spin_μB": 0, "structure": "One Al lies on a 6-fold site of Ge, with 6 O at 1.85 to 1.92 Å. One Sb lies on a 6-fold site of Ge, with 6 O at 1.93 to 1.97 Å. Those two atoms are 3.45 Å apart."}}], "search": {"charges_tried": [-2, -1, 0, 1, 2], "r2SCAN_relaxations_in_the_small_cell": 213, "r2SCAN_relaxations_in_the_main_cell": 10, "HSE06_relaxations": 10}, "host_crystal": {"lattice": "relaxed in r²SCAN", "primitive_cell_Å": ["0.0000 0.0000 2.8698", "4.4105 0.0000 0.0000", "0.0000 4.4105 0.0000"], "atoms_Å": ["Ge 0.0000 0.0000 0.0000", "Ge 2.2052 2.2052 1.4349", "O 1.3496 1.3496 0.0000", "O 3.0609 3.0609 0.0000", "O 0.8556 3.5549 1.4349", "O 3.5549 0.8556 1.4349"], "static_permittivity_in_r2SCAN_xx_yy_zz": [14.1, 14.1, 10.4], "supercells": {"small": {"atoms": 84, "nearest_image_Å": 9.7}, "main": {"atoms": 144, "nearest_image_Å": 12.3, "matrix": [[3, 0, 2], [-3, 2, 0], [-3, 0, 2]], "k_point": [0.23, -0.23, 0.25]}, "large": {"atoms": 360, "nearest_image_Å": 16.4}}}, "run_times": ["search of many r²SCAN relaxations, four at a time, in the small cell, 8 runs (84 atoms): 536 to 1,096 s each on 16 vCPUs (AMD EPYC).", "r²SCAN relaxation, in the main cell, 12 runs: 38 to 157 s each on 8 vCPUs (AMD EPYC).", "HSE06 band edges, in the primitive cell (6 atoms): 9 s on 32 vCPUs (AMD EPYC).", "r²SCAN band edges, in the primitive cell, 2 runs (6 atoms): 5 to 11 s each on 32 vCPUs (AMD EPYC).", "HSE06 relaxation, in the main cell, 11 runs: 5 to 17 s each on one H100.", "r²SCAN relaxation, in the large cell, 2 runs: 5 to 7 s each on one H100.", "PBE0 relaxation, in the main cell, 3 runs: 5 to 12 s each on one H100.", "PBE0 band edges, in the primitive cell (6 atoms): 12 s on 32 vCPUs (AMD EPYC)."]}